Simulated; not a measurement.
{"formula": "C16H26B2N2O8", "space_group": "P1", "property": "band gap", "method": {"name": "HSE06, without phonons or spin–orbit coupling, but for the values that name the coupling", "program": "dft", "known_error": "In our tests on crystals of molecules or rare-gas atoms, HSE06's gap was 2 to 4.6 eV narrower than our G₀W₀'s and 3.8 narrower than one measured band gap, though 0.3 above one edge of absorption."}, "notes": ["Coordinates of k are in the reciprocal axes of the conventional cell."], "values": {"band_gap_eV": 5.21, "gap_type": "direct", "valence_top_at": "zone-boundary point k = (0, 0.5, 0.5)", "conduction_bottom_at": "zone-boundary point k = (0, 0.5, 0.5)", "least_direct_gap_eV": 5.21, "band_gap_with_spin_orbit_eV": 5.21}, "structure": {"cell": {"a": 6.709, "b": 7.265, "c": 9.819, "alpha": 81.24, "beta": 71.98, "gamma": 82.06}, "sites": [["C", "1a", 0, 0, 0], ["C", "1a", 0.0092, 0.2706, 0.4294], ["C", "1a", 0.0443, 0.8957, 0.1214], ["C", "1a", 0.1597, 0.0687, 0.8831], ["C", "1a", 0.1795, 0.589, 0.8274], ["C", "1a", 0.1835, 0.3794, 0.3241], ["C", "1a", 0.1857, 0.727, 0.6912], ["C", "1a", 0.2229, 0.3605, 0.1644], ["C", "1a", 0.2555, 0.8639, 0.1203], ["C", "1a", 0.3716, 0.0281, 0.8785], ["C", "1a", 0.3871, 0.6982, 0.5691], ["C", "1a", 0.4159, 0.9243, 0], ["C", "1a", 0.4608, 0.3681, 0.1004], ["C", "1a", 0.5459, 0.2551, 0.2176], ["C", "1a", 0.9038, 0.5288, 0.7405], ["C", "1a", 0.9533, 0.5353, 0.8805], ["H", "1a", 0.0296, 0.6995, 0.5414], ["H", "1a", 0.1214, 0.1498, 0.7905], ["H", "1a", 0.1454, 0.5257, 0.3435], ["H", "1a", 0.1312, 0.4725, 0.1166], ["H", "1a", 0.1702, 0.8711, 0.7139], ["H", "1a", 0.178, 0.2267, 0.1516], ["H", "1a", 0.2234, 0.6546, 0.9052], ["H", "1a", 0.29, 0.4656, 0.7992], ["H", "1a", 0.2942, 0.7895, 0.2149], ["H", "1a", 0.3647, 0.211, 0.4395], ["H", "1a", 0.4382, 0.4253, 0.3881], ["H", "1a", 0.5013, 0.5125, 0.0828], ["H", "1a", 0.5237, 0.3079, -0.0014], ["H", "1a", 0.5777, 0.8912, 0.0016], ["H", "1a", 0.5388, 0.1057, 0.2194], ["H", "1a", 0.5756, 0.7343, 0.3104], ["H", "1a", 0.6297, 0.2465, 0.5519], ["H", "1a", 0.7028, 0.2807, 0.2158], ["H", "1a", 0.7379, 0.5366, 0.7472], ["H", "1a", 0.7598, 0.741, 0.4612], ["H", "1a", 0.866, 0.0902, 0.6535], ["H", "1a", 0.8472, 0.6428, 0.9413], ["H", "1a", 0.8385, 0.0269, 0.9964], ["H", "1a", 0.883, 0.8146, 0.6784], ["H", "1a", 0.938, 0.4015, 0.9485], ["H", "1a", 0.9898, 0.4083, 0.6866], ["B", "1a", 0.5522, 0.0944, 0.7417], ["B", "1a", 0.8639, 0.8147, 0.2517], ["O", "1a", 0.0609, 0.1535, 0.5247], ["O", "1a", 0.3728, 0.6556, 0.4525], ["O", "1a", 0.5025, 0.2121, 0.6324], ["O", "1a", 0.5515, 0.722, 0.5957], ["O", "1a", 0.6828, 0.7874, 0.2249], ["O", "1a", 0.7564, 0.0352, 0.7401], ["O", "1a", 0.8294, 0.3119, 0.4145], ["O", "1a", 0.8926, 0.7749, 0.385], ["N", "1a", 0.391, 0.3153, 0.354], ["N", "1a", 0.9932, 0.7013, 0.6511]], "relaxed_in": "r²SCAN+rVV10", "starting_structure": "a measured one from the Crystallography Open Database"}, "ground_state": {"method": "r²SCAN+rVV10", "program": "dft", "energy_above_hull_meV_per_atom": 142, "band_gap_eV": 4.37, "magnetic_order": "none"}, "notes_on_the_results": {"notes": ["Spin–orbit coupling doesn't change the gap in r²SCAN on this structure, and so is taken not to change HSE06's.", "The remaining notes are on the crystal's structure and ground state.", "Its volume ends 7% smaller than in the measured structure from which it began. The calculation leaves out thermal and zero-point expansion."]}, "run_times": {"this_property": ["HSE06 single point with band energies (54 atoms, 12 k-points, bands at 4 k-points): 24 s on 16 vCPUs (AMD EPYC).", "r²SCAN single point, 2 runs (54 atoms): 10 s (24 k-points) and 27 s (96 k-points) on 16 vCPUs (AMD EPYC).", "r²SCAN single point with band energies, 2 runs (54 atoms, 24 k-points): 14 s (bands at 25 k-points) and 30 s (bands at 90 k-points) on 16 vCPUs (AMD EPYC).", "r²SCAN+SOC single point with band energies (54 atoms, 24 k-points, with a search for the band edges over many further k-points): 79 s on 16 vCPUs (AMD EPYC).", "Together these used 49 vCPU-minutes.", "Of these, the runs added for a study of the band edges with spin–orbit coupling (methods run: r²SCAN, r²SCAN+SOC) used 43 vCPU-minutes.", "A calculation may also rest on runs that weren't added for it."]}}